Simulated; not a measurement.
{"formula": "ZrZnIn2", "space_group": "P4/mmm", "property": "Bader charges", "method": {"name": "r²SCAN, with Bader's analysis of the density", "program": "our DFT code", "known_error": "In our tests on over 100 crystals, our DFT code's and VASP's mean charges of an element differed by 0.01 e in the median, and by about 0.3 e at most, in perchlorates, where our DFT code's match a calculation with all the electrons."}, "notes": ["A Bader charge is not an oxidation state: in a salt it's usually smaller, and in an alloy it also counts how the atoms share the space.", "Our own script averages the atoms' charges, and gives any maximum of the density on a bond between two like atoms of a non-metal or metalloid to those atoms.", "Electrons between the atoms, as in an electride, count as an atom's unless the density has a maximum there."], "values": {"mean_charges_e": {"Zr": 1.18, "Zn": -0.36, "In": -0.41}, "mean_basin_volumes_Å3": {"Zr": 16.6, "Zn": 18.1, "In": 22.6}}, "structure": {"cell": {"a": 4.32, "c": 4.285}, "sites": [["Zr", "1a", 0, 0, 0], ["Zn", "1c", 0.5, 0.5, 0], ["In", "2e", 0, 0.5, 0.5]], "relaxed_in": "r²SCAN", "starting_structure": "a calculated one from the Alexandria database"}, "ground_state": {"method": "r²SCAN", "program": "our DFT code", "energy_above_hull_meV_per_atom": 7, "magnetic_order": "none"}, "run_times": {"this_property": ["Our DFT code, r²SCAN single point with Bader charges (4 atoms, 2,560 k-points): 18 s on 4 vCPUs (AMD EPYC)."]}}